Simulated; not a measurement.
{"formula": "ErFe2Ge2", "space_group": "I4/mmm", "property": "electric field gradients and quadrupole couplings", "method": {"name": "r²SCAN", "program": "our DFT code", "known_error": "In our tests on 74 crystals, none a known magnet or with a U, 83 quadrupole couplings lay typically 10% from the measured ones, but small ones can be far off, and in four salts with nearly degenerate d orbitals Fe's Mössbauer splittings were mostly 1.6 to 3 times too large."}, "notes": ["The gradients are for atoms at rest. Vzz is the tensor's principal value of largest size. A coupling is the size of eQVzz/h, for the isotope's tabulated quadrupole moment Q (Stone, IAEA, INDC(NDS)-0833, 2021).", "The gradients are those of the magnetic state, whose order, uneven filling of the orbitals or slight distortion can give a site a gradient or an asymmetry that the structure's symmetry forbids. Where it makes a site's atoms differ, the largest is given. An NQR line leaves out the hyperfine field of that order, which would split it.", "In our tests on five metals of lanthanides with 4f in the core, each relaxed in both codes, our DFT code's and VASP's gradients at atoms other than the lanthanide and Pt differed by up to a quarter, and small ones and their asymmetries by more.", "Any hyperfine field from the 4f moments of Er is left out.", "The remaining notes are on the crystal's structure and ground state.", "Er is calculated as trivalent, with its 4f electrons held in the core, so their moment and levels are left out. Its PAW file is pslibrary's, regenerated with an added f projector that was set by agreement with VASP.", "r²SCAN can give a metal moments that are too large, or that the real one lacks, and can choose the wrong order."], "caution": "Some of these results are doubtful; see the notes after them.", "values": {"sites": {"Er": {"Vzz_1e21_V_per_m2": null}, "Fe": {"Vzz_1e21_V_per_m2": -0.07, "asymmetry": 0.0}, "Ge": {"Vzz_1e21_V_per_m2": 6.14, "asymmetry": 0.0, "Vzz_axis": "along c (towards a neighbouring Ge)", "isotope": "73Ge", "quadrupole_coupling_size_MHz": 29.1, "highest_NQR_line_MHz": 4.85}}}, "structure": {"cell": {"a": 3.887, "c": 10.851}, "sites": [["Er", "2a", 0, 0, 0], ["Fe", "4d", 0, 0.5, 0.25], ["Ge", "4e", 0, 0, 0.3867]], "relaxed_in": "r²SCAN", "starting_structure": "a calculated one from the Materials Project"}, "ground_state": {"method": "r²SCAN", "program": "our DFT code", "energy_above_hull_meV_per_atom": 0, "magnetic_order_without_4f_moments": "ferromagnetic"}, "notes_on_the_results": {"notes": ["In 10²¹ V/m², Vzz comes out as −2.33 (asymmetry 0.00) at Er. That isn't given as a value, since the 4f electrons are frozen as a round shell, which leaves out their own gradient.", "By Löwdin's projections, Ge's p orbital along the axis of Vzz holds 1.00 electrons, and the two across it 1.16 each on average. These counts move charge from anions to cations, so they compare only between sites with like neighbours, and to about 0.03 electron. In our tests an imbalance of under 0.2 electron followed the gradient poorly.", "At Fe, a coarser mesh of k-points may change the gradient by up to a quarter, or by 0.04 × 10²¹ V/m² where it is small."]}, "run_times": {"this_property": ["Our DFT code, r²SCAN single point with electric field gradients (5 atoms, 5,400 k-points, spin-polarised): 35 s on 16 vCPUs (AMD EPYC).", "Our DFT code, r²SCAN single point with electric field gradients (5 atoms, 2,304 k-points, spin-polarised): 36 s on 4 vCPUs (AMD EPYC).", "Our DFT code, r²SCAN single point (5 atoms, 1,568 k-points, spin-polarised): 49 s on 4 vCPUs (AMD EPYC).", "Together these used 15 vCPU-minutes."]}}